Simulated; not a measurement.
{"formula": "CoPt", "space_group": "C2/m", "property": "orbital make-up of the electronic states", "method": {"name": "r²SCAN, with Löwdin's projections of the states", "program": "our DFT code", "known_error": "In our tests on 61 crystals, our DFT code and VASP agreed within 0.05 eV on a centre and 1 point on a share nine times in ten, but another choice of orbitals often changes a share by 10 to 60% of itself, and typically moves a centre by 0.1 eV, or by 0.3 for an early metal's d and 0.7 for a metal's p."}, "notes": ["Our DFT code projects the states on free atoms' orbitals, made orthogonal by Löwdin's method, and our own script averages over energy, so counts and shares are approximate.", "A shell's centre is the mean energy of the middle 80% of its filled states, over all its element's atoms, and its marks are the means around their 10% and 90% points. Its count includes its share of the bonds, so a formally empty shell has one too.", "Energies are from the Fermi level, and states are counted down to −12 eV. A shell may have gaps between its marks, so its centre is a mean and needn't be a level. Weight in a distant band can pull a mark far out, and the centre too.", "Densities of states are of both spins, and are converged to about 5%, except beside narrow peaks and in dips. Those at the Fermi level are averaged over about 0.1 eV, so beside a steep edge they take in its tail.", "The rest of the states lies in shells that aren't named, such as most elements' outer s, or in no orbital, as between the atoms. Most metals' empty p shells aren't projected on, so their neighbours' counts and shares take in part of that weight.", "These states are calculated without spin–orbit coupling, which would split Pt 5d.", "The remaining notes are on the crystal's structure and ground state.", "r²SCAN puts the magnetic metals Cr, Fe and Co too low in energy beside many of their compounds, so one that has been made can seem unstable, most of all where that element is among its competing phases.", "r²SCAN can give a metal moments that are too large, or that the real one lacks, and can choose the wrong order."], "caution": "The crystal's structure or ground state is in some doubt; see the notes after the results.", "structure": {"cell": {"a": 9.505, "b": 2.678, "c": 4.575, "beta": 114.11}, "sites": [["Co", "4i", 0.1347, 0, 0.309], ["Pt", "4i", 0.3827, 0, 0.2011]], "relaxed_in": "r²SCAN", "starting_structure": "a calculated one from the Alexandria database"}, "values": {"filled_shells": {"Co 3d": {"electrons_per_atom": 7.6, "centre_eV": -2.8, "lower_mark_eV": -5.2, "upper_mark_eV": -0.7}, "Pt 5d": {"electrons_per_atom": 9.0, "centre_eV": -3.95, "lower_mark_eV": -6.3, "upper_mark_eV": -1.3}}, "states_at_the_fermi_level_per_eV_per_atom": 0.74, "mean_states_per_eV_per_atom_in_ranges_from_the_fermi_level": {"−1.5 to 0 eV": 1.11, "−0.3 to 0 eV": 0.78, "0 to 0.3 eV": 0.83, "0 to 1.5 eV": 0.95}, "shares_at_the_fermi_level_percent": {"Co 3d": 64, "Pt 5d": 24, "the rest": 12}, "states_at_the_fermi_level_per_eV_per_atom_of_its_element": {"Co 3d": 0.94, "Pt 5d": 0.35}}, "ground_state": {"method": "r²SCAN", "program": "our DFT code", "energy_above_hull_meV_per_atom": 54, "magnetic_order": "ferromagnetic"}, "notes_on_the_results": {"notes": ["Within 1.5 eV of the Fermi level the density of states, per eV and atom and averaged over about 0.1 eV, is highest (1.62) at −1.45 eV. Within 1.5 eV of the Fermi level it is lowest (0.34) at the upper end of that range.", "The remaining notes are on the crystal's structure and ground state.", "Another structure of this formula, a measured one (COD 1525472) in space group P4/mmm, lies 52 meV per atom below the crystal."]}, "run_times": {"this_property": ["Our DFT code, r²SCAN single point with density of states (4 atoms, 1,764 k-points, 10,816-point k-mesh for the density of states, spin-polarised): 77 s on 16 vCPUs (AMD EPYC)."]}}